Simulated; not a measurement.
{"formula": "Ru2MnAl", "space_group": "Fm-3m", "property": "altermagnetism and spin splitting", "method": {"name": "r²SCAN", "program": "dft", "known_error": "Its classing of a given order agreed with a second analysis for all 137 antiferromagnets in our tests, so it is as sure as the calculated order and structure."}, "notes": ["In the calculated order, spins are opposed in half of the Mn–Mn pairs at 4.20 Å and in all at 5.95 Å. The real crystal's pattern can be another.", "The remaining notes are on the crystal's structure and ground state.", "r²SCAN can give a metal moments that are too large, or that the real one lacks, and can choose the wrong order."], "values": {"is_altermagnet": false, "largest_spin_moment_within_a_sphere_μB": 2.97}, "structure": {"cell": {"a": 5.946}, "sites": [["Ru", "8c", 0.25, 0.25, 0.25], ["Mn", "4a", 0, 0, 0], ["Al", "4b", 0.5, 0.5, 0.5]], "relaxed_in": "r²SCAN", "starting_structure": "a calculated one from the Open Quantum Materials Database"}, "ground_state": {"method": "r²SCAN", "program": "dft", "energy_above_hull_meV_per_atom": 0, "magnetic_order": "antiferromagnetic"}, "notes_on_the_results": {"notes": ["It isn't an altermagnet, since a translation takes one spin's atoms to the other's, which makes the two spins' bands the same at every k-point. None of the orders that were searched is one."]}}